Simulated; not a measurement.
{"formula": "CaHfZn17", "space_group": "R3m", "property": "optical response and colour of a metal", "method": {"name": "r²SCAN", "program": "dft", "known_error": "In our tests on 21 metals, its reflectance near 633 nm missed the measured one by 4 percentage points in the median, but by 19 to 28 in copper, TiN and AuAl₂, and in an earlier test by 38 in VN."}, "notes": ["The spectrum is that of independent particles, without local fields or spin–orbit coupling. The free electrons' damping isn't calculated, but taken as 0.1 eV. The transitions between bands are smeared by 0.1 eV, and their lifetimes, which would smooth peaks and dips, are left out.", "A reflectance is a flat surface's at normal incidence, and the colour is that of its mirror reflection in daylight. They and ε are means over polarisations. The film is free-standing and has that mean ε, and the sunlight is AM1.5G. The sphere is far smaller than the wavelength, and a value for a range is a mean over photon energy. The dip is the lowest clear local minimum from 390 to 750 nm, and its place is only rough.", "The lowest plasmon is taken as the first energy at which ε₁ rises through zero with an ε₂ under 2, or under 5 if that zero is sharp. The strongest peak of energy loss can lie far higher. Over 8 eV ε₁ often grazes zero, so the plasmon can be many eV wide, and another zero could have counted. Its energy hasn't been tested against measurement."], "structure": {"cell": {"a": 8.781, "c": 12.913}, "sites": [["Ca", "3a", 0, 0, 0.0001], ["Hf", "3a", 0, 0, 0.3326], ["Zn", "3a", 0, 0, 0.5596], ["Zn", "3a", 0, 0, 0.7597], ["Zn", "9b", 0.167, 0.833, 0.1485], ["Zn", "9b", 0.1695, 0.8305, 0.4983], ["Zn", "9b", 0.1768, 0.8232, 0.8442], ["Zn", "18c", 0.035, 0.3655, 0.3307]], "relaxed_in": "r²SCAN", "starting_structure": "a calculated one from the Alexandria database"}, "values": {"unscreened_plasma_energy_of_free_electrons_eV": 3.94, "polarisation_of_plasmon_and_onset": "none, as they are those of the mean ε", "lowest_plasmon_eV": 12.45, "interband_onset_eV": null, "reflectance_percent": {"450 nm": 65, "550 nm": 60, "633 nm": 61, "650 nm": 62}, "permittivity_at_633_nm": {"ε1": -2.8, "ε2": 28}, "dip_in_reflectance": {"wavelength_nm": 600, "reflectance_percent": 60}, "interband_ε2": {"0.5 eV": 125, "0.75 eV": 78, "1 eV": 52, "1.25 eV": 34, "1.5 eV": 33, "2 eV": 28, "3 eV": 24, "5 eV": 5.0}, "plasmonic_quality_−ε1/ε2_at_633_nm": 0.1, "colour_CIELAB": {"L*": 82, "a*": 1, "b*": -4, "C*": 4}, "sunlight_absorbed_by_an_opaque_piece_percent": 34, "daylight_through_a_10_nm_film_percent": 14, "width_of_hyperbolic_range_eV": 0.0, "absorption_of_a_small_sphere_in_water_um2_per_um3": {"400 to 700 nm": 9.1, "700 to 1350 nm": 3.9}, "mean_interband_ε2_from_800_to_2500_nm": 60}, "ground_state": {"method": "r²SCAN", "program": "dft", "energy_above_hull_meV_per_atom": 32, "magnetic_order": "none"}, "notes_on_the_results": {"notes": ["With the transitions between bands, the lowest plasmon lies at 12.45 eV, where the mean ε₁ rises through zero and ε₂, with the free electrons' part, is 0.77.", "The mean ε₂ of the transitions between bands is already over 1 at 0.3 eV, the lowest energy that is looked at, so no onset is given. A clear window, in which it stays under 1 just above the plasmon, is looked for only where the plasmon lies under 5 eV.", "The absorption of a small sphere of it in water has no strong, clear peak between 0.5 and 5 eV, but rises to 62 μm² per μm³ by 5 eV. The sphere's plasmon needs ε₁ near −3.5 and a small ε₂.", "From 0.36 eV to 0.45 eV, ε₁ is negative for one polarisation and positive for another. But to count as hyperbolic it has to be larger in size than ε₂ in both, and no such range is 0.05 eV wide. Within that stretch it comes nearest at 0.40 eV, where ε is −23 + 135i across c and 6.5 + 167i along c."]}, "run_times": {"this_property": ["r²SCAN single point with independent-particle optics (19 atoms, 200 k-points, 219 bands, k·p interpolation between the k-points): 11 min on 4 vCPUs (Intel Xeon)."]}}